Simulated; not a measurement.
{"formula": "Mn2Pd9Sb", "space_group": "P4/mmm", "property": "Mössbauer parameters", "of": {"nucleus": "121Sb"}, "method": {"name": "r²SCAN", "program": "dft", "known_error": "In our tests its isomer shifts missed 16 measured ones by 0.5 mm/s on average, and its quadrupole couplings missed 83 measured ones of various elements, three of them Sb's, by 10% in the median."}, "notes": ["The parameters are for atoms at rest. Velocities are for the γ ray of 37.13 keV. The coupling is eQVzz, for the ground level's tabulated quadrupole moment Q of −543 mb (Stone, IAEA, INDC(NDS)-0833, 2021).", "The hyperfine field rests on the calculated magnetic order, leaves out its orbital and dipolar parts, and isn't given as a value. At Sb in Pd₂MnSb it was 15% too large (Phys. Rev. C 13, OSTI 7362589).", "The isomer shift is against InSb, from the density at the nucleus by a straight line that is fitted to the measured shifts of 16 sites. In our tests that line put InSb itself at +0.47 mm/s, and not at zero. How well it ranks similar crystals hasn't been tested.", "Spin–orbit coupling is left out, which can move the gradients at and beside Sb. In our tests it moved some heavy elements' by next to nothing, and Bi's in Bi₂Se₃ by over half.", "The gradients are those of the magnetic state, whose order, uneven filling of the orbitals or slight distortion can give a site a gradient or an asymmetry that the structure's symmetry forbids.", "The remaining notes are on the crystal's structure and ground state.", "r²SCAN can give a metal moments that are too large, or that the real one lacks, and can choose the wrong order."], "caution": "Some of these results are doubtful; see the notes after them.", "values": {"sites": {"Sb": {"isomer_shift_mm_per_s": 0.46, "quadrupole_coupling_mm_per_s": -0.35, "Vzz_1e21_V_per_m2": 0.8, "asymmetry": 0, "Vzz_axis": "along c", "contact_hyperfine_field_T": null}}}, "structure": {"cell": {"a": 3.96, "c": 11.709}, "sites": [["Mn", "2g", 0, 0, 0.3388], ["Pd", "1c", 0.5, 0.5, 0], ["Pd", "2e", 0, 0.5, 0.5], ["Pd", "2h", 0.5, 0.5, 0.3355], ["Pd", "4i", 0, 0.5, 0.1717], ["Sb", "1a", 0, 0, 0]], "relaxed_in": "r²SCAN", "starting_structure": "a calculated one from the Alexandria database"}, "ground_state": {"method": "r²SCAN", "program": "dft", "energy_above_hull_meV_per_atom": 13, "magnetic_order": "ferromagnetic"}, "notes_on_the_results": {"notes": ["At Sb, a coarser mesh of k-points changes the quadrupole coupling by 0.03 mm/s.", "At Sb the calculation gives a contact hyperfine field of −7.5 T, counted as positive along the crystal's net spin moment.", "By Löwdin's projections, Sb's valence shell holds 1.63 s and 3.12 p electrons, of which the p orbital along the axis of Vzz holds 1.05 electrons, and the two across it 1.04 each on average. These counts move charge from anions to cations, so they compare only between sites with like neighbours, and to about 0.03 electron. In our tests an imbalance of under 0.2 electron followed the gradient poorly. In a few test crystals an s electron was worth about −19 mm/s of shift, and a p electron +1."]}, "run_times": {"this_property": ["r²SCAN single point with electric field gradients, 2 runs (12 atoms, spin-polarised): 20 s (486 k-points) and 57 s (1,014 k-points) on 16 vCPUs (AMD EPYC).", "r²SCAN single point (12 atoms, 648 k-points, spin-polarised): 39 s on 16 vCPUs (AMD EPYC).", "Together these used 31 vCPU-minutes."]}}